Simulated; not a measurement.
{"formula": "TiO2", "space_group": "P2_1/c", "property": "Seebeck coefficient against doping and temperature", "of": {"carriers": "holes"}, "method": {"name": "Boltzmann equation at a constant relaxation time, on r²SCAN's bands with spin–orbit coupling", "program": "The DFT code and BoltzTraP2 26.3.1"}, "notes": ["BoltzTraP2 interpolated the bands from 475 k-points that symmetry leaves distinct, and misses further points near the edges by about 1 meV.", "Each mass is that of one parabolic band with as many holes and the same conductivity or Seebeck coefficient.", "The values without an axis are for grains of all orientations side by side. In so low a symmetry the axes are the conductivity's principal ones, which are found anew at each doping and temperature.", "While one sign of carrier conducts, the coefficient depends on how the relaxation time changes with energy, and not on its length. The second set of values has scattering in proportion to the density of states, which in doped crystals missed measurements by more, nearly always falling short, and sometimes had the wrong sign.", "Doping only moves the Fermi level in the static crystal's bands, which is crude at 10²¹ per cm³. Phonon drag and polarons are left out, and whether the crystal can be so doped or so heated isn't calculated.", "The remaining notes are on the crystal's structure and ground state.", "The gap in r²SCAN is typically 20 to 30% too narrow, by our tests."], "caution": "Some of these results are doubtful; see the notes after them.", "values": {"net_doping_per_cm3": [1e+18, 1e+19, 1e+20, 1e+21], "seebeck_coefficient_microvolt_per_K": {"300 K": [652, 455, 271, 120], "600 K": [762, 564, 367, 180], "900 K": [806, 608, 410, 216]}, "seebeck_coefficient_with_scattering_by_density_of_states_microvolt_per_K": {"300 K": [538, 341, 160, 88], "600 K": [684, 487, 295, 142], "900 K": [754, 556, 360, 179]}, "seebeck_coefficient_by_axis_microvolt_per_K": {"best conducting": {"300 K": [602, 405, 223, 133], "600 K": [736, 538, 344, 186], "900 K": [815, 616, 418, 219]}, "second": {"300 K": [712, 515, 321, 103], "600 K": [782, 584, 385, 173], "900 K": [800, 601, 405, 218]}, "third": {"300 K": [701, 503, 308, 123], "600 K": [772, 573, 375, 179], "900 K": [804, 606, 408, 209]}}, "conductivity_over_relaxation_time_1e18_per_ohm_m_s": {"300 K": [0.017, 0.17, 1.6, 14], "600 K": [0.015, 0.15, 1.4, 14], "900 K": [0.014, 0.14, 1.4, 13]}, "conductivity_over_relaxation_time_by_axis_1e18_per_ohm_m_s": {"best conducting": {"300 K": [0.027, 0.27, 2.3, 16], "600 K": [0.017, 0.16, 1.6, 15], "900 K": [0.015, 0.15, 1.5, 15]}, "second": {"300 K": [0.013, 0.13, 1.4, 14], "600 K": [0.015, 0.15, 1.5, 14], "900 K": [0.014, 0.14, 1.4, 13]}, "third": {"300 K": [0.012, 0.12, 1.2, 13], "600 K": [0.012, 0.12, 1.2, 12], "900 K": [0.012, 0.12, 1.2, 12]}}, "fermi_level_below_the_valence_band_top_eV": {"300 K": [-0.12, -0.06, 0.0, 0.09], "600 K": [-0.32, -0.2, -0.08, 0.06], "900 K": [-0.53, -0.35, -0.17, 0.02]}, "conductivity_mass_in_electron_masses": {"300 K": [1.6, 1.6, 1.7, 2.0], "600 K": [1.9, 1.9, 1.9, 2.0], "900 K": [2.1, 2.1, 2.1, 2.1]}, "seebeck_mass_in_electron_masses": {"300 K": [3.4, 3.5, 3.7, 4.5], "600 K": [4.0, 4.0, 4.0, 4.0], "900 K": [3.8, 3.8, 3.8, 3.7]}, "highest_power_factor_over_relaxation_time_1e10_W_per_m_K2_s": {"300 K": 21, "600 K": 45, "900 K": 62}, "doping_at_that_power_factor_per_cm3": {"300 K": 8e+20, "600 K": 1e+21, "900 K": 1e+21}, "seebeck_coefficient_at_that_power_factor_microvolt_per_K": {"300 K": 135, "600 K": 180, "900 K": 216}, "gap_of_these_bands_eV": 2.7}, "structure": {"cell": {"a": 4.804, "b": 4.866, "c": 5.04, "beta": 99.87}, "sites": [["Ti", "4e", 0.223, 0.0545, 0.2855], ["O", "4e", 0.0537, 0.742, 0.5366], ["O", "4e", 0.4365, 0.1777, 0.6477]], "relaxed_in": "r²SCAN", "starting_structure": "a calculated one from the Materials Project"}, "ground_state": {"method": "r²SCAN", "program": "dft", "energy_above_hull_meV_per_atom": 41, "magnetic_order": "none"}, "notes_on_the_results": {"notes": ["The bands have a gap of 2.70 eV, against a gap of 2.70 eV without spin–orbit coupling.", "Within 0.3 eV of their top, the valence bands have maxima at Γ (one valley) and at Γ (one valley, 0.06 eV lower).", "The highest power factor is sought among the dopings of 10¹⁷ to 10²¹ per cm³ that give the coefficient the carriers' own sign, and leave the Fermi level within 0.5 eV of the gap. At 600 and 900 K it is still rising at one of those limits.", "The remaining notes are on the crystal's structure and ground state.", "The crystal lies 41 meV per atom above another structure of this formula, a measured one (COD 7206075) in space group I4_1/amd.", "Another structure of this formula, a measured one (COD 9001681) in space group P4_2/mnm, lies 27 meV per atom below the crystal."], "on_the_method": {"known_error": "In our only tests with gaps over 1 eV in r²SCAN, on three oxides and TiCoSb, whose gaps reach 2.2 eV, it fell short of all 14 measured coefficients, typically by a third."}}, "run_times": {"this_property": ["r²SCAN+SOC single point with band energies, 3 runs (12 atoms, 90 k-points): from 14 s (bands at 105 k-points) to 34 s (bands at 301 k-points) on 16 vCPUs (AMD EPYC), summing to 66 s.", "BoltzTraP2, band interpolation and Boltzmann transport (12 atoms, 14 bands, 475 irreducible k-points): 8 s on 4 vCPUs (AMD EPYC).", "BoltzTraP2, band interpolation and search for valleys (12 atoms, 14 bands, 475 irreducible k-points): 5 s on 4 vCPUs (AMD EPYC).", "Together these used 18 vCPU-minutes."]}}